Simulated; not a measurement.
{"formula": "Ba2LaCu2NbO8", "space_group": "I4/mcm", "property": "effective masses", "method": {"name": "r²SCAN without spin–orbit coupling or phonons, as the bare bands' conductivity masses, averaged over each edge's carriers at 300 K", "program": "The DFT code and BoltzTraP2 26.3.1", "known_error": "We have no test on magnets, whose masses depend strongly on the functional."}, "notes": ["A carrier's mass is the harmonic mean over directions.", "The distance to the next band is the least at one k-point, among the states within 0.1 eV of the edge.", "The moments are held in their order, which a real crystal may have lost at 300 K. Another order, even of nearly the same energy, can halve or double a heavy mass.", "Values are capped at 50 mₑ. A heavier mass is only rough, and the interpolation's noise can make it far too light.", "Coordinates of k are in the reciprocal axes of the conventional cell.", "The remaining notes are on the crystal's structure and ground state.", "r²SCAN can choose the wrong magnetic order, or give one to a crystal that really has none."], "caution": "Some of these results are doubtful; see the notes after them.", "structure": {"cell": {"a": 5.597, "c": 24.223}, "sites": [["Ba", "8g", 0, 0.5, 0.0973], ["La", "4b", 0, 0.5, 0.25], ["Cu", "8f", 0, 0, 0.1778], ["Nb", "4c", 0, 0, 0], ["O", "8f", 0, 0, 0.0808], ["O", "8h", 0.2101, 0.7101, 0], ["O", "16l", 0.2493, 0.7493, 0.315]], "relaxed_in": "r²SCAN", "starting_structure": "a calculated one from the Materials Project"}, "values": {"electron_mass_mₑ": 0.97, "electron_masses_by_direction_mₑ": {"in the ab plane": 0.67, "along c": 12}, "electron_density_of_states_mass_mₑ": 1.7, "effective_density_of_conduction_states_at_300_K_per_cm3": 5.4e+19, "conduction_bottom_at": "zone-boundary point k = (0.5, 0.5, 0)", "distance_to_the_next_conduction_band_of_its_spin_eV": 0.02, "hole_mass_mₑ": 0.65, "hole_masses_by_direction_mₑ": {"in the ab plane": 0.43, "along c": "over 50"}, "hole_density_of_states_mass_mₑ": 3.2, "effective_density_of_valence_states_at_300_K_per_cm3": 1.4e+20, "valence_top_at": "zone-boundary point k = (0.5, 0, 0.5)", "distance_to_the_next_valence_band_of_its_spin_eV": 0.0}, "ground_state": {"method": "r²SCAN", "program": "dft", "energy_above_hull_meV_per_atom": 0, "magnetic_order": "antiferromagnetic"}, "notes_on_the_results": {"notes": ["Holes, whose edge lies at the zone-boundary point k = (0.5, 0, 0.5): 0.43 mₑ in the ab plane and over 140 along c, with a harmonic mean of 0.65. Their density-of-states mass, with all bands and valleys, is 3.20 mₑ. At the edge's own wavevector, the next band of its spin lies 0.02 eV lower. Among the states within 0.1 eV of the edge, that vertical distance falls to zero.", "HSE06 puts the conduction bottom at Γ, so the electrons' masses may differ from these.", "The gap of these bands, 0.46 eV, is well under HSE06's, 2.50, but HSE06 can overstate the gaps of such compounds, so either may be the nearer.", "The remaining notes are on the crystal's structure and ground state.", "Without a U, the gap in r²SCAN of a compound with moments on an open d shell can be several times too narrow."]}, "run_times": {"this_property": ["r²SCAN single point with band energies, 7 runs (28 atoms, 100 k-points, spin-polarised): from 21 s (bands at 1 k-point) to 3.2 min (bands at 320 k-points) on 16 vCPUs (AMD EPYC), summing to 12 min.", "BoltzTraP2, band interpolation and Boltzmann transport (28 atoms, 10 bands, 667 irreducible k-points): 21 s on 4 vCPUs (AMD EPYC).", "Together these used 3.2 vCPU-hours."]}}